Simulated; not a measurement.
{"pair": "S–Zr", "atomic_numbers": [16, 40], "series": ["Short-range repulsion between S and another atom", "Short-range repulsion between Zr and another atom"], "about": "The energy of two neutral atoms as they're pushed together, over that of the separate atoms in the same method. It sets how an ion scatters and slows in plasma etching, sputtering and implantation. Each value is that of the lowest electronic state found with the nuclei at rest. A real collision can be too fast to stay in that state, and can eject electrons, and in a solid the neighbours change the last few eV.", "method": "All-electron calculations in PySCF, spin-unrestricted, with scalar relativity (spin-free X2C), Gaussian nuclei, density fitting and no spin–orbit coupling. The basis is Dyall's uncontracted all-electron triple-zeta one, to which we added even-tempered diffuse functions, and d and f functions in its gaps. It has no counterpoise correction. Of the functionals, r²SCAN is the main one, and only ωB97M-V has a term for dispersion.", "search": "At each distance r²SCAN searched the spins and the numbers of filled σ, π, δ and φ orbitals, in the like double-zeta basis, with real orbitals and the symmetry C2v. It moved one electron at a time, tried the neighbouring distances' configurations and orbitals, and tried opposite spins on the two atoms. The other methods ranked up to twelve of its configurations within 2 eV of its lowest, in that basis. Its own lowest few and each of theirs were then run in the triple-zeta basis, where each method gives its lowest. They all start from r²SCAN's orbitals, so they can miss a state that it puts higher or lacks, as where Hartree–Fock would part the two spins further, or slide into another of the same symmetry. No solution's stability was tested, so one may be a saddle point, and too high. For each free atom, up to eight within 2 eV were run in every method. A d-block atom was also run from every high-spin filling of its s and d orbitals, and of their hybrids. Under about 100 eV, Hartree–Fock then made a like search of its own for the pair, and gives the lower of its two results. MP2 and CCSD(T) weren't run on that search's states.", "correlated_methods": "CCSD(T) is unrestricted MP2 in the triple-zeta basis, plus the difference between CCSD(T) and MP2 in the double-zeta one, without its highest empty orbitals. For the pair it's the lowest over the configurations that are lowest in r²SCAN, ωB97M-V or MP2. A run with an amplitude over 0.6 has broken down, and isn't counted, for the pair or for an atom. CCSD(T) also needs the same Hartree–Fock determinant in both bases. So under 100 eV it isn't given where a jump in the difference between their MP2 correlation energies suggests otherwise, as at about 0.2% of points. MP2 and CCSD(T) correlate the outer 18 of the 56 electrons, and are given only at distances where a gap still lies between those and the rest. In MP2 tests of four heavy pairs that freeze shallow shells, that raised the repulsion by up to 4% at 20 to 110 eV, and by up to 16% at a few eV.", "formulas": "ZBL, Kr–C and Molière aren't calculations of this pair. They're the general screened Coulomb formulas that simulators of sputtering and implantation use, with the last two on Firsov's screening length, as in SDTrimSP's manual (Mutzke et al., report IPP 2019-02).", "numerical_checks": "A sample of 89 pairs was searched again, about twice as widely. Atoms with open d shells are the hardest to search, and there is one such atom in 39 of those pairs, and two in 14. Of the sample's 1845 distances, the second search was over 0.05 eV lower at 5 (at worst by 0.08 eV, for Mg–La at 2.2 Å, or 4% of its energy of 2.11 eV), and the first at 4 (at worst by 0.12 eV, for Br–Zr at 2 Å, or 7.1% of its energy of -1.67 eV). At 24 test geometries of 12 pairs, a much finer grid, exact integrals on the same density, and dropping fewer nearly dependent functions each moved r²SCAN's repulsion by at most 0.004 eV, and at most 0.7%.", "lab_check": "This sort of pair hasn't been checked against measurements, which we have only for pairs of noble gases. Pairs of noble gases missed our check against 26 curves of 14 pairs, which were fitted to the scattering of fast beams between 1954 and 1974, and mostly come from one review (Leonas, Sov. Phys. Usp. 15, 266 (1973)). At the middles of those curves, from 0.4 to 78 eV, r²SCAN's closest approach is off by a mean 5.4% (the mark was 5%, the signed mean is +3.7% and the worst 13%), CCSD(T)'s by 5.4% and the ZBL formula's by 9.7%. In its changes between pairs, of a mean 0.61 Å, r²SCAN is off by 21% (the mark was a third), with the right sign in 219 of the 222 over 0.1 Å.", "doubts": ["CCSD(T) puts the free Zr atom's configuration that is lowest in r²SCAN 0.7 eV over another. So the two methods' curves end in unlike atoms, and r²SCAN's last few eV are less sure, as are the formulas' errors against them.", "Some of these results are doubtful; see the notes after them."], "free_atoms_in_r²SCAN": {"S": {"spin": 2, "highest_filled_level_eV": -6.39}, "Zr": {"spin": 4, "highest_filled_level_eV": -3.19, "spin_in_other_methods": {"LDA": 2, "ωB97M-V": 2, "Hartree–Fock": 2, "MP2": 2, "CCSD(T)": 2}}}, "energies_eV": [{"distance_Å": 0.2, "r²SCAN": 11604.3, "LDA": 11582.8, "PBE0": 11600.1, "ωB97M-V": 11605.4, "Hartree–Fock": 11618.6, "MP2": 11613.9, "CCSD(T)": 11615.2, "ZBL": 11456.5, "Kr–C": 11347.3, "Molière": 11020.8}, {"distance_Å": 0.25, "r²SCAN": 7102.0, "LDA": 7085.0, "PBE0": 7098.6, "ωB97M-V": 7102.9, "Hartree–Fock": 7111.9, "MP2": 7107.8, "CCSD(T)": 7109.0, "ZBL": 7068.4, "Kr–C": 7067.5, "Molière": 7013.3}, {"distance_Å": 0.3, "r²SCAN": 4642.4, "LDA": 4627.7, "PBE0": 4639.6, "ωB97M-V": 4643.1, "Hartree–Fock": 4650.8, "MP2": 4646.9, "CCSD(T)": 4647.9, "ZBL": 4615.6, "Kr–C": 4658.1, "Molière": 4766.2}, {"distance_Å": 0.35, "r²SCAN": 3217.7, "LDA": 3204.4, "PBE0": 3215.4, "ωB97M-V": 3218.5, "Hartree–Fock": 3226.6, "MP2": 3222.5, "CCSD(T)": 3223.6, "ZBL": 3143.6, "Kr–C": 3195.6, "Molière": 3390.8}, {"distance_Å": 0.4, "r²SCAN": 2321.0, "LDA": 2309.0, "PBE0": 2319.5, "ωB97M-V": 2322.3, "Hartree–Fock": 2332.4, "MP2": 2327.4, "CCSD(T)": 2328.9, "ZBL": 2212.6, "Kr–C": 2259.9, "Molière": 2492.3}, {"distance_Å": 0.45, "r²SCAN": 1668.0, "LDA": 1658.5, "PBE0": 1666.6, "ωB97M-V": 1668.6, "Hartree–Fock": 1676.2, "MP2": 1671.1, "CCSD(T)": 1672.5, "ZBL": 1599.2, "Kr–C": 1637.5, "Molière": 1875.9}, {"distance_Å": 0.5, "r²SCAN": 1212.2, "LDA": 1204.4, "PBE0": 1211.2, "ωB97M-V": 1212.8, "Hartree–Fock": 1219.0, "MP2": 1213.9, "CCSD(T)": 1215.3, "ZBL": 1181.3, "Kr–C": 1210.6, "Molière": 1437.0}, {"distance_Å": 0.6, "r²SCAN": 690.6, "LDA": 684.7, "PBE0": 690.1, "ωB97M-V": 691.3, "Hartree–Fock": 696.8, "MP2": 691.6, "CCSD(T)": 692.9, "ZBL": 678.6, "Kr–C": 694.6, "Molière": 875.3}, {"distance_Å": 0.7, "r²SCAN": 428.3, "LDA": 423.2, "PBE0": 427.9, "ωB97M-V": 428.8, "Hartree–Fock": 434.6, "MP2": 429.1, "CCSD(T)": 430.4, "ZBL": 410.6, "Kr–C": 419.3, "Molière": 551.6}, {"distance_Å": 0.8, "r²SCAN": 277.5, "LDA": 272.9, "PBE0": 277.1, "ωB97M-V": 277.9, "Hartree–Fock": 284.0, "MP2": 278.2, "CCSD(T)": 279.6, "ZBL": 258.3, "Kr–C": 263.2, "Molière": 355.7}, {"distance_Å": 0.9, "r²SCAN": 180.8, "LDA": 176.4, "PBE0": 180.2, "ωB97M-V": 180.9, "Hartree–Fock": 187.0, "MP2": 181.2, "CCSD(T)": 182.5, "ZBL": 167.4, "Kr–C": 170.1, "Molière": 233.2}, {"distance_Å": 1.0, "r²SCAN": 116.4, "LDA": 112.8, "PBE0": 116.0, "ωB97M-V": 116.9, "Hartree–Fock": 121.3, "MP2": 117.0, "CCSD(T)": 118.0, "ZBL": 111.1, "Kr–C": 112.5, "Molière": 154.9}, {"distance_Å": 1.1, "r²SCAN": 74.28, "LDA": 71.03, "PBE0": 74.03, "ωB97M-V": 74.56, "Hartree–Fock": 78.55, "MP2": 74.64, "CCSD(T)": 75.58, "ZBL": 75.27, "Kr–C": 75.76, "Molière": 103.9}, {"distance_Å": 1.2, "r²SCAN": 47.48, "LDA": 44.65, "PBE0": 47.3, "ωB97M-V": 47.69, "Hartree–Fock": 51.51, "MP2": 47.47, "CCSD(T)": 48.63, "ZBL": 51.92, "Kr–C": 51.72, "Molière": 70.33}, {"distance_Å": 1.3, "r²SCAN": 30.13, "LDA": 27.76, "PBE0": 30.01, "ωB97M-V": 30.41, "Hartree–Fock": 33.91, "MP2": 30.25, "CCSD(T)": 31.03, "ZBL": 36.4, "Kr–C": 35.7, "Molière": 47.92}, {"distance_Å": 1.4, "r²SCAN": 18.2, "LDA": 15.81, "PBE0": 17.92, "ωB97M-V": 18.17, "Hartree–Fock": 21.85, "MP2": 17.91, "CCSD(T)": 18.61, "ZBL": 25.89, "Kr–C": 24.85, "Molière": 32.84}, {"distance_Å": 1.5, "r²SCAN": 9.696, "LDA": 7.348, "PBE0": 9.38, "ωB97M-V": 9.497, "Hartree–Fock": 13.18, "MP2": 9.083, "CCSD(T)": 9.827, "ZBL": 18.67, "Kr–C": 17.43, "Molière": 22.63}, {"distance_Å": 1.6, "r²SCAN": 3.875, "LDA": 1.651, "PBE0": 3.562, "ωB97M-V": 3.652, "Hartree–Fock": 7.138, "MP2": 3.184, "CCSD(T)": 3.914, "ZBL": 13.63, "Kr–C": 12.29, "Molière": 15.66}, {"distance_Å": 1.8, "r²SCAN": -2.682, "LDA": -4.532, "PBE0": -2.785, "ωB97M-V": -2.753, "Hartree–Fock": 0.27, "MP2": -3.276, "CCSD(T)": -2.635, "ZBL": 7.516, "Kr–C": 6.201, "Molière": 7.584}, {"distance_Å": 2.0, "r²SCAN": -5.283, "LDA": -6.749, "PBE0": -5.302, "ωB97M-V": -5.094, "Hartree–Fock": -2.625, "MP2": -5.65, "CCSD(T)": -5.136, "ZBL": 4.308, "Kr–C": 3.173, "Molière": 3.719}], "closest_approach": {"about": "The turning point of a head-on collision with that energy in the centre-of-mass frame, by interpolating each method's energies.", "values": [{"energy_eV": 1, "distance_Å": {"r²SCAN": 1.668, "LDA": 1.615, "PBE0": 1.662, "ωB97M-V": 1.663, "Hartree–Fock": 1.768, "MP2": 1.65, "CCSD(T)": 1.668, "ZBL": 2.582, "Kr–C": 2.352, "Molière": 2.376}, "formulas'_errors_in_%_of_r²SCAN's_distance": {"ZBL": 54.8, "Kr–C": 41.0, "Molière": 42.4}, "of_the_methods_but_Hartree–Fock": {"spread_in_%_of_r²SCAN's_distance": 3.2, "against_ZBL": "all stop the atoms closer together"}}, {"energy_eV": 3, "distance_Å": {"r²SCAN": 1.619, "LDA": 1.572, "PBE0": 1.612, "ωB97M-V": 1.614, "Hartree–Fock": 1.699, "MP2": 1.604, "CCSD(T)": 1.62, "ZBL": 2.137, "Kr–C": 2.017, "Molière": 2.061}, "formulas'_errors_in_%_of_r²SCAN's_distance": {"ZBL": 32.0, "Kr–C": 24.6, "Molière": 27.3}, "of_the_methods_but_Hartree–Fock": {"spread_in_%_of_r²SCAN's_distance": 3.0, "against_ZBL": "all stop the atoms closer together"}}, {"energy_eV": 10, "distance_Å": {"r²SCAN": 1.496, "LDA": 1.464, "PBE0": 1.491, "ωB97M-V": 1.493, "Hartree–Fock": 1.548, "MP2": 1.488, "CCSD(T)": 1.498, "ZBL": 1.702, "Kr–C": 1.66, "Molière": 1.723}, "formulas'_errors_in_%_of_r²SCAN's_distance": {"ZBL": 13.8, "Kr–C": 11.0, "Molière": 15.2}, "of_the_methods_but_Hartree–Fock": {"spread_in_%_of_r²SCAN's_distance": 2.2, "against_ZBL": "all stop the atoms closer together"}}, {"energy_eV": 30, "distance_Å": {"r²SCAN": 1.301, "LDA": 1.284, "PBE0": 1.3, "ωB97M-V": 1.303, "Hartree–Fock": 1.329, "MP2": 1.302, "CCSD(T)": 1.307, "ZBL": 1.356, "Kr–C": 1.348, "Molière": 1.424}, "formulas'_errors_in_%_of_r²SCAN's_distance": {"ZBL": 4.3, "Kr–C": 3.6, "Molière": 9.5}, "of_the_methods_but_Hartree–Fock": {"spread_in_%_of_r²SCAN's_distance": 1.7, "against_ZBL": "all stop the atoms closer together"}}, {"energy_eV": 100, "distance_Å": {"r²SCAN": 1.034, "LDA": 1.026, "PBE0": 1.033, "ωB97M-V": 1.035, "Hartree–Fock": 1.044, "MP2": 1.035, "CCSD(T)": 1.037, "ZBL": 1.027, "Kr–C": 1.029, "Molière": 1.11}, "formulas'_errors_in_%_of_r²SCAN's_distance": {"ZBL": -0.7, "Kr–C": -0.4, "Molière": 7.3}, "of_the_methods_but_Hartree–Fock": {"spread_in_%_of_r²SCAN's_distance": 1.1, "against_ZBL": "they disagree on the sign"}}, {"energy_eV": 300, "distance_Å": {"r²SCAN": 0.782, "LDA": 0.778, "PBE0": 0.782, "ωB97M-V": 0.782, "Hartree–Fock": 0.787, "MP2": 0.782, "CCSD(T)": 0.783, "ZBL": 0.767, "Kr–C": 0.771, "Molière": 0.84}, "formulas'_errors_in_%_of_r²SCAN's_distance": {"ZBL": -1.9, "Kr–C": -1.4, "Molière": 7.4}, "of_the_methods_but_Hartree–Fock": {"spread_in_%_of_r²SCAN's_distance": 0.7, "against_ZBL": "all stop the atoms farther apart"}}, {"energy_eV": 1000, "distance_Å": {"r²SCAN": 0.532, "LDA": 0.531, "PBE0": 0.532, "ωB97M-V": 0.532, "Hartree–Fock": 0.533, "MP2": 0.533, "CCSD(T)": 0.533, "ZBL": 0.529, "Kr–C": 0.533, "Molière": 0.572}, "formulas'_errors_in_%_of_r²SCAN's_distance": {"ZBL": -0.6, "Kr–C": 0.2, "Molière": 7.5}, "of_the_methods_but_Hartree–Fock": {"spread_in_%_of_r²SCAN's_distance": 0.3, "against_ZBL": "all stop the atoms farther apart"}}, {"energy_eV": 3000, "distance_Å": {"r²SCAN": 0.3604, "LDA": 0.3597, "PBE0": 0.3603, "ωB97M-V": 0.3604, "Hartree–Fock": 0.3609, "MP2": 0.3606, "CCSD(T)": 0.3607, "ZBL": 0.3564, "Kr–C": 0.3588, "Molière": 0.3694}, "formulas'_errors_in_%_of_r²SCAN's_distance": {"ZBL": -1.1, "Kr–C": -0.4, "Molière": 2.5}, "of_the_methods_but_Hartree–Fock": {"spread_in_%_of_r²SCAN's_distance": 0.3, "against_ZBL": "all stop the atoms farther apart"}}]}, "momentum_transfer_cross_section": {"about": "The classical scattering integral of 1 − cos θ over the impact area, at that energy in the centre-of-mass frame, by our own quadrature. A calculated curve counts only where it's positive, so the pair's attraction is left out. The nuclear stopping is the energy that the moving atom loses to one at rest, integrated over the impact area, and so is that area times half its loss in a head-on collision. It's for the elements' mean masses, and leaves out electronic stopping.", "values": [{"energy_eV": 100, "area_Å²": {"r²SCAN": 3.95, "LDA": 3.88, "PBE0": 3.95, "ωB97M-V": 3.96, "Hartree–Fock": 4.05, "MP2": 3.96, "CCSD(T)": 3.98, "ZBL": 3.93, "Kr–C": 3.95, "Molière": 4.53}, "formulas'_errors_in_%_of_r²SCAN's_area": {"ZBL": -0.4, "Kr–C": 0.0, "Molière": 14.6}, "nuclear_stopping": {"S on Zr": {"energy_in_the_laboratory_eV": 135, "eV_Å²": {"r²SCAN": 205.0, "ZBL": 205.0}}, "Zr on S": {"energy_in_the_laboratory_eV": 385, "eV_Å²": {"r²SCAN": 584.0, "ZBL": 582.0}}}}, {"energy_eV": 300, "area_Å²": {"r²SCAN": 2.38, "LDA": 2.36, "PBE0": 2.38, "ωB97M-V": 2.39, "Hartree–Fock": 2.42, "MP2": 2.39, "CCSD(T)": 2.4, "ZBL": 2.27, "Kr–C": 2.29, "Molière": 2.71}, "formulas'_errors_in_%_of_r²SCAN's_area": {"ZBL": -4.9, "Kr–C": -3.9, "Molière": 13.5}, "nuclear_stopping": {"S on Zr": {"energy_in_the_laboratory_eV": 405, "eV_Å²": {"r²SCAN": 372.0, "ZBL": 354.0}}, "Zr on S": {"energy_in_the_laboratory_eV": 1154, "eV_Å²": {"r²SCAN": 1060.0, "ZBL": 1010.0}}}}, {"energy_eV": 1000, "area_Å²": {"r²SCAN": 1.16, "LDA": 1.15, "PBE0": 1.16, "ωB97M-V": 1.16, "Hartree–Fock": 1.16, "MP2": 1.16, "CCSD(T)": 1.16, "ZBL": 1.13, "Kr–C": 1.15, "Molière": 1.35}, "formulas'_errors_in_%_of_r²SCAN's_area": {"ZBL": -2.5, "Kr–C": -1.0, "Molière": 16.4}, "nuclear_stopping": {"S on Zr": {"energy_in_the_laboratory_eV": 1351, "eV_Å²": {"r²SCAN": 602.0, "ZBL": 587.0}}, "Zr on S": {"energy_in_the_laboratory_eV": 3845, "eV_Å²": {"r²SCAN": 1710.0, "ZBL": 1670.0}}}}, {"energy_eV": 3000, "area_Å²": {"r²SCAN": 0.555, "LDA": 0.553, "PBE0": 0.555, "ωB97M-V": 0.556, "Hartree–Fock": 0.557, "MP2": 0.556, "CCSD(T)": 0.556, "ZBL": 0.539, "Kr–C": 0.548, "Molière": 0.608}, "formulas'_errors_in_%_of_r²SCAN's_area": {"ZBL": -2.9, "Kr–C": -1.3, "Molière": 9.5}, "nuclear_stopping": {"S on Zr": {"energy_in_the_laboratory_eV": 4054, "eV_Å²": {"r²SCAN": 866.0, "ZBL": 841.0}}, "Zr on S": {"energy_in_the_laboratory_eV": 11536, "eV_Å²": {"r²SCAN": 2470.0, "ZBL": 2390.0}}}}]}, "electronic_states": {"about": "In r²SCAN. The screening is the energy as a share of the bare nuclei's repulsion. The spin is the excess of electrons with one spin over those with the other, or 2S. Where S² is well over S(S + 1), the determinant mixes several spin states, and its spin needn't be the true ground state's. Other methods' spins are given where their lowest configuration's differs. A dipole is positive if the second atom's end is. The next configuration's energy is over the lowest's, and is given only where one that was run lies within 1 eV. It has to differ in its numbers of σ, π, δ or φ electrons, or of doubly filled orbitals.", "values": [{"distance_Å": 0.2, "screening": 0.252, "electrons": "24 σ, 24 π, 8 δ", "spin": 0, "S²": 0.0, "highest_filled_level_eV": -3.71, "dipole_D": 0.09, "spin_in_other_methods": {"Hartree–Fock": 2}, "next_configuration_eV": 0.35, "starts_tried": 10}, {"distance_Å": 0.25, "screening": 0.193, "electrons": "24 σ, 24 π, 8 δ", "spin": 0, "S²": 0.0, "highest_filled_level_eV": -3.69, "dipole_D": -1.0, "spin_in_other_methods": {"Hartree–Fock": 2}, "next_configuration_eV": 0.18, "starts_tried": 11}, {"distance_Å": 0.3, "screening": 0.151, "electrons": "24 σ, 24 π, 8 δ", "spin": 0, "S²": 0.0, "highest_filled_level_eV": -3.54, "dipole_D": -2.39, "spin_in_other_methods": {"Hartree–Fock": 2}, "next_configuration_eV": 0.06, "starts_tried": 11}, {"distance_Å": 0.35, "screening": 0.122, "electrons": "24 σ, 24 π, 8 δ", "spin": 0, "S²": 0.0, "highest_filled_level_eV": -3.4, "dipole_D": -3.51, "spin_in_other_methods": {"Hartree–Fock": 2}, "next_configuration_eV": 0.06, "starts_tried": 11}, {"distance_Å": 0.4, "screening": 0.101, "electrons": "24 σ, 24 π, 8 δ", "spin": 2, "S²": 2.0, "highest_filled_level_eV": -2.72, "dipole_D": -1.17, "next_configuration_eV": 0.71, "starts_tried": 9}, {"distance_Å": 0.45, "screening": 0.0814, "electrons": "24 σ, 24 π, 8 δ", "spin": 0, "S²": 0.0, "highest_filled_level_eV": -5.37, "dipole_D": 2.53, "starts_tried": 6}, {"distance_Å": 0.5, "screening": 0.0658, "electrons": "24 σ, 24 π, 8 δ", "spin": 0, "S²": 0.0, "highest_filled_level_eV": -5.08, "dipole_D": 3.22, "starts_tried": 7}, {"distance_Å": 0.6, "screening": 0.045, "electrons": "24 σ, 24 π, 8 δ", "spin": 0, "S²": 0.0, "highest_filled_level_eV": -4.93, "dipole_D": 3.78, "starts_tried": 6}, {"distance_Å": 0.7, "screening": 0.0325, "electrons": "24 σ, 24 π, 8 δ", "spin": 0, "S²": 0.0, "highest_filled_level_eV": -5.33, "dipole_D": 3.09, "starts_tried": 6}, {"distance_Å": 0.8, "screening": 0.0241, "electrons": "24 σ, 24 π, 8 δ", "spin": 0, "S²": 0.0, "highest_filled_level_eV": -4.39, "dipole_D": 2.14, "starts_tried": 13}, {"distance_Å": 0.9, "screening": 0.0177, "electrons": "24 σ, 24 π, 8 δ", "spin": 0, "S²": 0.0, "highest_filled_level_eV": -3.04, "dipole_D": 1.61, "next_configuration_eV": 0.99, "starts_tried": 15}, {"distance_Å": 1.0, "screening": 0.0126, "electrons": "25 σ, 24 π, 7 δ", "spin": 2, "S²": 2.0, "highest_filled_level_eV": -3.2, "dipole_D": 1.0, "spin_in_other_methods": {"Hartree–Fock": 4}, "next_configuration_eV": 0.46, "starts_tried": 19}, {"distance_Å": 1.1, "screening": 0.00887, "electrons": "26 σ, 24 π, 6 δ", "spin": 0, "S²": 1.01, "highest_filled_level_eV": -3.47, "dipole_D": 1.15, "spin_in_other_methods": {"LDA": 2, "PBE0": 2, "ωB97M-V": 2, "Hartree–Fock": 4, "CCSD(T)": 2}, "next_configuration_eV": 0.14, "starts_tried": 26}, {"distance_Å": 1.2, "screening": 0.00618, "electrons": "26 σ, 24 π, 6 δ", "spin": 0, "S²": 1.01, "highest_filled_level_eV": -3.29, "dipole_D": 1.07, "spin_in_other_methods": {"LDA": 2, "PBE0": 2, "ωB97M-V": 2, "Hartree–Fock": 4, "CCSD(T)": 2}, "next_configuration_eV": 0.05, "starts_tried": 46}, {"distance_Å": 1.3, "screening": 0.00425, "electrons": "26 σ, 24 π, 6 δ", "spin": 4, "S²": 6.01, "highest_filled_level_eV": -3.46, "dipole_D": -0.66, "spin_in_other_methods": {"LDA": 2, "PBE0": 2, "ωB97M-V": 2, "MP2": 2, "CCSD(T)": 2}, "next_configuration_eV": 0.09, "starts_tried": 45}, {"distance_Å": 1.4, "screening": 0.00277, "electrons": "27 σ, 24 π, 5 δ", "spin": 2, "S²": 2.01, "highest_filled_level_eV": -3.47, "dipole_D": 0.17, "spin_in_other_methods": {"LDA": 0, "PBE0": 0, "ωB97M-V": 0, "MP2": 0, "CCSD(T)": 0}, "next_configuration_eV": 0.05, "starts_tried": 37}, {"distance_Å": 1.5, "screening": 0.00158, "electrons": "27 σ, 24 π, 5 δ", "spin": 2, "S²": 2.01, "highest_filled_level_eV": -3.38, "dipole_D": 1.06, "spin_in_other_methods": {"LDA": 0, "PBE0": 0, "ωB97M-V": 0, "Hartree–Fock": 0, "MP2": 0, "CCSD(T)": 0}, "next_configuration_eV": 0.26, "starts_tried": 36}, {"distance_Å": 1.6, "screening": 0.000673, "electrons": "27 σ, 24 π, 5 δ", "spin": 2, "S²": 2.01, "highest_filled_level_eV": -3.37, "dipole_D": 1.82, "spin_in_other_methods": {"LDA": 0, "PBE0": 0, "ωB97M-V": 0, "Hartree–Fock": 0, "MP2": 0, "CCSD(T)": 0}, "next_configuration_eV": 0.22, "starts_tried": 36}, {"distance_Å": 1.8, "screening": -0.000524, "electrons": "27 σ, 24 π, 5 δ", "spin": 2, "S²": 2.01, "highest_filled_level_eV": -3.62, "dipole_D": 3.09, "spin_in_other_methods": {"LDA": 0, "PBE0": 0, "ωB97M-V": 0, "MP2": 0, "CCSD(T)": 0}, "next_configuration_eV": 0.36, "starts_tried": 33}, {"distance_Å": 2.0, "screening": -0.00115, "electrons": "27 σ, 24 π, 5 δ", "spin": 2, "S²": 2.01, "highest_filled_level_eV": -4.02, "dipole_D": 4.23, "spin_in_other_methods": {"LDA": 0, "ωB97M-V": 0, "MP2": 0, "CCSD(T)": 0}, "next_configuration_eV": 0.58, "starts_tried": 33}]}, "convergence_with_the_basis": [{"distance_Å": 0.35, "r²SCAN_eV": {"double_zeta": 3240.0, "triple_zeta": 3217.7, "quadruple_zeta": 3215.0}, "triple_over_quadruple_in_%": 0.1}, {"distance_Å": 0.8, "r²SCAN_eV": {"double_zeta": 279.5, "triple_zeta": 277.5, "quadruple_zeta": 276.9}, "triple_over_quadruple_in_%": 0.2}, {"distance_Å": 1.3, "r²SCAN_eV": {"double_zeta": 30.57, "triple_zeta": 30.13, "quadruple_zeta": 30.03}, "triple_over_quadruple_in_%": 0.3}, {"distance_Å": 1.6, "r²SCAN_eV": {"double_zeta": 3.967, "triple_zeta": 3.875, "quadruple_zeta": 3.846}, "triple_over_quadruple_in_%": 0.7}], "against_VASP": {"about": "How close VASP's PAW files can come. These are other runs than those above: r²SCAN without spin and with Fermi smearing of 0.3 eV, for the pair and its atoms, so that both codes treat spin and occupations alike. The values are free energies. VASP had its PBE-made files, a cubic box of 11 Å and the stated cutoff. Its error is against PySCF with all electrons, and includes those of its frozen cores, its overlapping spheres, its cutoff and its box, and that of PySCF's basis. The box's reached 3.5% in tests with Cs, at 3 eV. VASP's error is given as a percentage only where the all-electron repulsion is over 3 eV. A null is a run that didn't converge or finish, as VASP's may not where its spheres overlap far.", "values": [{"distance_Å": 0.8, "all_electrons_eV": 276.5, "VASP_eV": {"S and Zr_sv at 400 eV": 208.0, "S_h and Zr_sv_GW at 900 eV": 265.3}, "error_in_%": {"S and Zr_sv at 400 eV": -24.7, "S_h and Zr_sv_GW at 900 eV": -4.0}}, {"distance_Å": 0.9, "all_electrons_eV": 179.6, "VASP_eV": {"S and Zr_sv at 400 eV": 141.4, "S_h and Zr_sv_GW at 900 eV": 175.9}, "error_in_%": {"S and Zr_sv at 400 eV": -21.3, "S_h and Zr_sv_GW at 900 eV": -2.1}}, {"distance_Å": 1.0, "all_electrons_eV": 115.3, "VASP_eV": {"S and Zr_sv at 400 eV": 95.68, "S_h and Zr_sv_GW at 900 eV": 113.3}, "error_in_%": {"S and Zr_sv at 400 eV": -17.0, "S_h and Zr_sv_GW at 900 eV": -1.7}}, {"distance_Å": 1.1, "all_electrons_eV": 73.35, "VASP_eV": {"S and Zr_sv at 400 eV": 63.78, "S_h and Zr_sv_GW at 900 eV": 72.04}, "error_in_%": {"S and Zr_sv at 400 eV": -13.0, "S_h and Zr_sv_GW at 900 eV": -1.8}}, {"distance_Å": 1.2, "all_electrons_eV": 46.57, "VASP_eV": {"S and Zr_sv at 400 eV": 41.68, "S_h and Zr_sv_GW at 900 eV": 45.75}, "error_in_%": {"S and Zr_sv at 400 eV": -10.5, "S_h and Zr_sv_GW at 900 eV": -1.8}}, {"distance_Å": 1.3, "all_electrons_eV": 29.19, "VASP_eV": {"S and Zr_sv at 400 eV": 26.52, "S_h and Zr_sv_GW at 900 eV": 28.77}, "error_in_%": {"S and Zr_sv at 400 eV": -9.1, "S_h and Zr_sv_GW at 900 eV": -1.4}}, {"distance_Å": 1.4, "all_electrons_eV": 17.05, "VASP_eV": {"S and Zr_sv at 400 eV": 15.77, "S_h and Zr_sv_GW at 900 eV": 16.84}, "error_in_%": {"S and Zr_sv at 400 eV": -7.5, "S_h and Zr_sv_GW at 900 eV": -1.2}}, {"distance_Å": 1.5, "all_electrons_eV": 8.551, "VASP_eV": {"S and Zr_sv at 400 eV": 7.991, "S_h and Zr_sv_GW at 900 eV": 8.406}, "error_in_%": {"S and Zr_sv at 400 eV": -6.6, "S_h and Zr_sv_GW at 900 eV": -1.7}}, {"distance_Å": 1.6, "all_electrons_eV": 2.744, "VASP_eV": {"S and Zr_sv at 400 eV": 2.49, "S_h and Zr_sv_GW at 900 eV": 2.631}}, {"distance_Å": 1.8, "all_electrons_eV": -3.704, "VASP_eV": {"S and Zr_sv at 400 eV": -3.76, "S_h and Zr_sv_GW at 900 eV": -3.766}}, {"distance_Å": 2.0, "all_electrons_eV": -6.164, "VASP_eV": {"S and Zr_sv at 400 eV": -6.175, "S_h and Zr_sv_GW at 900 eV": -6.191}}, {"distance_Å": 2.2, "all_electrons_eV": -6.615, "VASP_eV": {"S and Zr_sv at 400 eV": -6.62, "S_h and Zr_sv_GW at 900 eV": -6.623}}]}, "notes_on_the_results": {"doubts": ["At 1.1, 1.2 Å a coupled-cluster amplitude is over 0.25, so one determinant describes the pair poorly, and MP2 and CCSD(T) are less sure there."]}, "run_times": ["a free atom's levels in PySCF, in r²SCAN and then Hartree–Fock, to choose its frozen core, 2 runs (1 atoms): 3 to 7 s each on 16 vCPUs (AMD EPYC).", "all-electron runs of a free atom in PySCF: a search of its configurations in r²SCAN, and then LDA, PBE0, ωB97M-V, Hartree–Fock, MP2 and CCSD(T), 2 runs (1 atoms): 8 to 171 s each on 16 vCPUs (Intel Xeon).", "all-electron runs of the pair at each distance in PySCF: a search of its configurations in r²SCAN, and then LDA, PBE0, ωB97M-V, Hartree–Fock, MP2 and CCSD(T) (2 atoms): 2,199 s on 32 vCPUs (AMD EPYC).", "a search of the pair's configurations, in all-electron Hartree–Fock in PySCF (2 atoms): 807 s on 16 vCPUs (AMD EPYC).", "all-electron runs of a free atom in PySCF, from each high-spin filling of its s and d orbitals: r²SCAN, LDA, PBE0, ωB97M-V, Hartree–Fock, MP2 and CCSD(T) (1 atoms): 260 s on 16 vCPUs (AMD EPYC).", "all-electron r²SCAN single points without spin in PySCF, of the pair and its atoms (2 atoms): 85 s on 16 vCPUs (AMD EPYC)."]}